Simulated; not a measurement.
{"formula": "LiAgTcF6", "space_group": "P-31c", "property": "electric field gradients and quadrupole couplings", "method": {"name": "r²SCAN", "program": "dft", "known_error": "In our tests on 74 crystals, none a known magnet or with a U, 83 quadrupole couplings lay typically 10% from the measured ones, but small ones can be far off, and in four salts with nearly degenerate d orbitals Fe's Mössbauer splittings were mostly 1.6 to 3 times too large."}, "notes": ["The gradients are for atoms at rest. Vzz is the tensor's principal value of largest size. A coupling is the size of eQVzz/h, for the isotope's tabulated quadrupole moment Q (Stone, IAEA, INDC(NDS)-0833, 2021).", "The gradients are those of the magnetic state, whose order, uneven filling of the orbitals or slight distortion can give a site a gradient or an asymmetry that the structure's symmetry forbids. Where it makes a site's atoms differ, the largest is given. An NQR line leaves out the hyperfine field of that order, which would split it.", "The remaining notes are on the crystal's structure and ground state.", "r²SCAN can choose the wrong magnetic order, or give one to a crystal that really has none."], "caution": "The crystal's structure or ground state is in some doubt; see the notes after the results.", "values": {"sites": {"Li": {"Vzz_1e21_V_per_m2": -0.027, "asymmetry": 0.0, "Vzz_axis": "along c", "isotope": "7Li", "quadrupole_coupling_size_MHz": 0.026, "highest_NQR_line_MHz": 0.013}, "Ag": {"Vzz_1e21_V_per_m2": -2.17, "asymmetry": 0.0}, "Tc": {"Vzz_1e21_V_per_m2": 2.15, "asymmetry": 0.0, "isotope": "99Tc", "quadrupole_coupling_size_MHz": 6.69, "highest_NQR_line_MHz": 1.12}, "F": {"Vzz_1e21_V_per_m2": 10.4, "asymmetry": 0.33}}}, "structure": {"cell": {"a": 5.236, "c": 10.434}, "sites": [["Li", "2c", "1/3", "2/3", 0.25], ["Ag", "2b", 0, 0, 0], ["Tc", "2d", "2/3", "1/3", 0.25], ["F", "12i", 0.0123, 0.3685, 0.6473]], "relaxed_in": "r²SCAN", "starting_structure": "a calculated one from the Alexandria database"}, "ground_state": {"method": "r²SCAN", "program": "dft", "energy_above_hull_meV_per_atom": 12, "magnetic_order": "antiferromagnetic", "kind_of_order_is_decided_in_this_method": false}, "notes_on_the_results": {"notes": ["The remaining notes are on the crystal's structure and ground state.", "The magnetic order is undecided, since the lowest states are too close to rank with confidence.", "The gap depends on the order: in r²SCAN and on the same k-points, another state, with a net moment of 3.0 μB per formula unit, has a gap that is 0.19 eV narrower.", "Without a U, the gap in r²SCAN of a compound with moments on an open d shell can be several times too narrow."]}, "run_times": {"this_property": ["r²SCAN single point with electric field gradients (18 atoms, 196 k-points, spin-polarised): 11 s on 16 vCPUs (AMD EPYC)."]}}